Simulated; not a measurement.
{"formula": "La4In5Ge2", "space_group": "P2/m", "property": "plasma frequency and Fermi velocity", "method": {"name": "r²SCAN", "program": "The DFT code and BoltzTraP2 26.3.1", "known_error": "In our tests on 28 metals, its plasma frequencies missed the measured ones by 13% in the median and were mostly too high, most of all in the magnets Fe and FeSn, at 1.7 and 2.6 times the measured."}, "notes": ["BoltzTraP2 interpolated the bands from 1368 irreducible k-points. The sums over the Fermi surface are at 300 K, without spin–orbit coupling. The plasma frequency is Drude's, unscreened. All electrons are taken to have one mean free path λ, which isn't calculated. Correlations that make electrons heavier are left out."], "values": {"plasma_frequency_eV": 2.88, "rms_fermi_velocity_1e5_m_per_s": 4.12, "resistivity_times_mean_free_path_1e-16_ohm_m2": 26.5, "lowest_plasma_frequency_eV": 2.6, "highest_plasma_frequency_eV": 3.15, "resistivity_times_mean_free_path_along_best_axis_1e-16_ohm_m2": 23.0, "resistivity_times_mean_free_path_along_worst_axis_1e-16_ohm_m2": 28.7}, "structure": {"cell": {"a": 7.661, "b": 4.633, "c": 8.865, "beta": 92.08}, "sites": [["La", "2m", 0.2646, 0, 0.595], ["La", "2m", 0.2903, 0, 0.1413], ["In", "1b", 0, 0.5, 0], ["In", "2n", 0.0508, 0.5, 0.3384], ["In", "2n", 0.3648, 0.5, 0.8715], ["Ge", "2n", 0.4197, 0.5, 0.3742]], "relaxed_in": "r²SCAN", "starting_structure": "a calculated one from the Alexandria database"}, "ground_state": {"method": "r²SCAN", "program": "dft", "energy_above_hull_meV_per_atom": 68, "magnetic_order": "none"}, "notes_on_the_results": {"notes": ["The plasma frequency is 3.15 eV at 22° from the normal to the bc plane, 2.87 at 18° from [10−1] and 2.60 along b, with a root mean square of 2.88. On their own k-mesh, these sums have 0.54 states per eV and atom at the Fermi level.", "The resistivity times λ is 23.0 × 10⁻¹⁶ Ω m² at 15° from [101], 28.6 at 7° from [10−1] and 28.7 along b, with a harmonic mean of 26.5."]}, "run_times": {"this_property": ["r²SCAN single point with band energies, 7 runs (11 atoms, 144 k-points): from 16 s (bands at 72 k-points) to 55 s (bands at 1,368 k-points) on 16 vCPUs (AMD EPYC), summing to 3.3 min.", "BoltzTraP2, band interpolation and Boltzmann transport, 4 runs (11 atoms, 7 bands): from 3 s (72 irreducible k-points) to 9 s (1,368 irreducible k-points) on 4 vCPUs (AMD EPYC), summing to 20 s.", "Together these used 55 vCPU-minutes."]}}